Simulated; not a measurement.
{"formula": "Ba2AgAuAs2", "space_group": "P-6m2", "property": "electric field gradients and quadrupole couplings", "method": {"name": "r²SCAN+rVV10", "program": "dft", "known_error": "These runs use's own PAW data, which differ from the ground state's."}, "notes": ["The gradients are for atoms at rest. Vzz is the tensor's principal value of largest size. A coupling is the size of eQVzz/h, for the isotope's tabulated quadrupole moment Q (Stone, IAEA, INDC(NDS)-0833, 2021). A site's number counts its element's sites in the structure's order.", "Spin–orbit coupling is left out, which can move the gradients at and beside Au. In our tests it moved some heavy elements' by next to nothing, and Bi's in Bi₂Se₃ by over half."], "caution": "Some of these results are doubtful; see the notes after them.", "values": {"sites": {"Ba": {"Vzz_1e21_V_per_m2": -2.41, "asymmetry": 0.0, "isotope": "137Ba", "quadrupole_coupling_size_MHz": 13.7, "highest_NQR_line_MHz": 6.87}, "Ag": {"Vzz_1e21_V_per_m2": 21.5, "asymmetry": 0.0}, "Au": {"Vzz_1e21_V_per_m2": 46.9, "asymmetry": 0.0, "Vzz_axis": "along c", "isotope": "197Au", "quadrupole_coupling_size_MHz": 621, "highest_NQR_line_MHz": 310}, "As1": {"Vzz_1e21_V_per_m2": -19.2, "asymmetry": 0.0, "isotope": "75As", "quadrupole_coupling_size_MHz": 144, "highest_NQR_line_MHz": 72.1}, "As2": {"Vzz_1e21_V_per_m2": -10.6, "asymmetry": 0.0, "isotope": "75As", "quadrupole_coupling_size_MHz": 79.6, "highest_NQR_line_MHz": 39.8}}}, "structure": {"cell": {"a": 4.578, "c": 8.975}, "sites": [["Ba", "2g", 0, 0, 0.2506], ["Ag", "1c", "1/3", "2/3", 0], ["Au", "1f", "2/3", "1/3", 0.5], ["As", "1d", "1/3", "2/3", 0.5], ["As", "1e", "2/3", "1/3", 0]], "relaxed_in": "r²SCAN+rVV10", "starting_structure": "a calculated one from the Open Quantum Materials Database"}, "ground_state": {"method": "r²SCAN+rVV10", "program": "dft", "energy_above_hull_meV_per_atom": 1, "magnetic_order": "none"}, "notes_on_the_results": {"notes": ["By Löwdin's projections in the DFT code, Au's d orbitals hold 9.65 electrons, and dxy + dx²−y² − (dxz + dyz)/2 − dz² is −0.04, with z along the axis of Vzz. These counts move charge from anions to cations, so they compare only between sites with like neighbours, and to about 0.03 electron. A positive imbalance makes Vzz more positive, but uneven p orbitals, which aren't counted, often outweigh it.", "The gradient at Au is less sure than the known error says. Those of linear gold(I) were 11 to 38% too small, and those of square-planar gold(III) up to 1.9 mm/s off, most of all where the measured one is near zero.", "At Ba, Ag, As1 and As2, a coarser mesh of k-points may change the gradient by up to a quarter, or by 0.04 × 10²¹ V/m² where it is small."]}, "run_times": {"this_property": ["r²SCAN+rVV10 single point with electric field gradients (6 atoms, 2,916 k-points): 89 s on 4 vCPUs (Intel Xeon).", "r²SCAN+rVV10 single point with electric field gradients on a coarser k-mesh as a check (6 atoms, 1,372 k-points): 43 s on 4 vCPUs (Intel Xeon).", "r²SCAN+rVV10 single point (6 atoms, 726 k-points): 27 s on 4 vCPUs (AMD EPYC).", "Together these used 11 vCPU-minutes."]}}